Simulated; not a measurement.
{"formula": "Mn3Fe3Ge2", "space_group": "P-6m2", "property": "plasma frequency and Fermi velocity", "method": {"name": "r²SCAN", "program": "The DFT code and BoltzTraP2 26.3.1", "known_error": "In our tests on 28 metals, its plasma frequencies missed the measured ones by 13% in the median and were mostly too high, most of all in the magnets Fe and FeSn, at 1.7 and 2.6 times the measured."}, "notes": ["BoltzTraP2 interpolated the bands from 347 irreducible k-points. The sums over the Fermi surface are at 300 K, without spin–orbit coupling, averaged over magnetic domains. The plasma frequency is Drude's, unscreened. All electrons are taken to have one mean free path λ, which isn't calculated. Correlations that make electrons heavier are left out.", "These are the figures of the magnetic order that is given, and can change much with that order.", "The remaining notes are on the crystal's structure and ground state.", "r²SCAN puts the magnetic metals Cr, Fe and Co too low in energy beside many of their compounds, so one that has been made can seem unstable, most of all where that element is among its competing phases.", "A non-collinear magnetic order, of which none was calculated, may be lower.", "r²SCAN can give a metal moments that are too large, or that the real one lacks, and can choose the wrong order.", "r²SCAN's large moments on Mn made several metals' volumes over 5% too large in our tests."], "caution": "The crystal's structure or ground state is in some doubt; see the notes after the results.", "structure": {"cell": {"a": 5.259, "c": 4.348}, "sites": [["Mn", "3j", 0.5005, 0.4995, 0], ["Fe", "3k", 0.8279, 0.1721, 0.5], ["Ge", "1a", 0, 0, 0], ["Ge", "1d", "1/3", "2/3", 0.5]], "relaxed_in": "r²SCAN", "starting_structure": "a calculated one from the Alexandria database"}, "values": {"plasma_frequency_eV": 3.12, "rms_fermi_velocity_1e5_m_per_s": 3.01, "resistivity_times_mean_free_path_1e-16_ohm_m2": 17.2, "lowest_plasma_frequency_eV": 2.79, "highest_plasma_frequency_eV": 3.69, "resistivity_times_mean_free_path_along_best_axis_1e-16_ohm_m2": 11.8, "resistivity_times_mean_free_path_along_worst_axis_1e-16_ohm_m2": 22.3, "spin_polarisation_of_current_percent": 34}, "ground_state": {"method": "r²SCAN", "program": "dft", "energy_above_hull_meV_per_atom": 96, "magnetic_order": "ferrimagnetic"}, "notes_on_the_results": {"notes": ["The plasma frequency is 2.79 eV in the ab plane and 3.69 along c, with a root mean square of 3.12.", "The resistivity times λ is 22.3 × 10⁻¹⁶ Ω m² in the ab plane and 11.8 along c, with a harmonic mean of 17.2.", "The mean plasma frequency is 2.55 eV for the majority spin and 1.79 eV for the minority spin, which add in squares. In these sums the two spins have 0.21 and 0.33 states per eV and atom, with root-mean-square velocities of 3.98 and 2.20 × 10⁵ m/s. With one relaxation time, the current's spin polarisation is 34%, in favour of the majority spin.", "The remaining notes are on the crystal's structure and ground state.", "In its magnetic order, a distortion shifts atoms by up to 0.03 Å, which is averaged out in the structure that is given."]}, "run_times": {"this_property": ["r²SCAN single point with band energies, 3 runs (8 atoms, 864 k-points, spin-polarised): from 29 s (bands at 135 k-points) to 40 s (bands at 320 k-points) on 16 vCPUs (AMD EPYC), summing to 1.7 min.", "BoltzTraP2, band interpolation and Boltzmann transport, 2 runs (8 atoms): 7 s (11 bands, 135 irreducible k-points) and 8 s (12 bands, 347 irreducible k-points) on 4 vCPUs (AMD EPYC).", "Together these used 29 vCPU-minutes."]}}